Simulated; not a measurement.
{"formula": "LaVN3", "space_group": "P1", "property": "band gap", "method": {"name": "HSE06, without phonons or spin–orbit coupling, but for the values that name the coupling", "program": "dft", "known_error": "In our tests on 150 semiconductors to which it gave 1 to 4 eV, HSE06 missed the measured gap by 0.3 eV on average, and was up to about 1 eV too narrow in ionic ones."}, "notes": ["Coordinates of k are in the reciprocal axes of the conventional cell."], "structure": {"cell": {"a": 3.616, "b": 5.977, "c": 6.25, "alpha": 106.29, "beta": 96, "gamma": 91}, "sites": [["La", "1a", 0, 0, 0], ["La", "1a", 0.0647, 0.5448, 0.4575], ["V", "1a", 0.5254, 0.5002, 0.9764], ["V", "1a", 0.5897, 0.0312, 0.479], ["N", "1a", -0.0029, 0.4365, 0.036], ["N", "1a", 0.1209, 0.048, 0.6126], ["N", "1a", 0.4158, 0.1611, 0.7761], ["N", "1a", 0.5198, 0.6774, 0.8028], ["N", "1a", 0.5505, 0.7415, 0.2881], ["N", "1a", 0.5533, 0.2165, 0.3125]], "relaxed_in": "r²SCAN", "starting_structure": "a calculated one from the Materials Project"}, "values": {"band_gap_eV": 1.62, "gap_type": "indirect", "valence_top_at": "zone-boundary point k = (0.5, 0.5, −0.5)", "conduction_bottom_at": "Γ", "least_direct_gap_eV": 2.01, "least_direct_gap_at": "Γ", "band_gap_with_spin_orbit_eV": 1.61}, "ground_state": {"method": "r²SCAN", "program": "dft", "energy_above_hull_meV_per_atom": 52, "band_gap_eV": 0.88, "magnetic_order": "none"}, "notes_on_the_results": {"notes": ["The gap with spin–orbit coupling is HSE06's, less the 0.01 eV that the coupling takes from the gap in r²SCAN on this structure."]}, "run_times": {"this_property": ["HSE06 single point with band energies (10 atoms, 128 k-points, bands at 1 k-point): 50 s on 16 vCPUs (AMD EPYC).", "r²SCAN+SOC single point with band energies (10 atoms, 128 k-points, with a search for the band edges over many further k-points): 32 s on 16 vCPUs (AMD EPYC).", "Together these used 22 vCPU-minutes.", "Of these, the runs added for a study of the band edges with spin–orbit coupling (methods run: r²SCAN+SOC) used 8.5 vCPU-minutes.", "A calculation may also rest on runs that weren't added for it."]}}